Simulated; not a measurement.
{"formula": "Na2Cr2HfS6", "space_group": "C2/m", "property": "relaxed structure and formation energy", "method": {"name": "r²SCAN", "program": "dft", "known_error": "On compounds other than oxides and halides in our tests, it missed measured formation enthalpies by 0.06 eV per atom and volumes by 1.6% on average. Its competing phases and elements may have used any of our builds. Put on one zero, their energies agreed within 0.13 meV per atom in nine of ten, but about one magnetic run in fifty ended in another state."}, "notes": ["A learned potential took the relaxation's first steps, and DFT finished it. No distortion of lower symmetry was looked for, except any that an order of spins or orbitals brings, so the crystal may be unstable against one.", "The values with spin–orbit coupling rest on a further run, with no atom moved and the spins started along c. All the others leave it out.", "The hull is built from a list of measured and predicted phases of these elements, in the same method. Most of those were relaxed by a learned potential and then loosely by DFT, which in a few left the potential's cell as it was.", "In our tests the cohesive energies of 22 transition metals missed by 0.4 eV per atom on average, and a compound carries its elements' errors in proportion.", "A label such as S1 counts that element's sites, in the structure's order.", "Our list of phases has no other structure of this formula, so none was compared.", "Its gap is called direct or indirect in the zone of the magnetic cell, which is twice as large as the crystal's primitive cell and folds its bands.", "r²SCAN can choose the wrong magnetic order, or give one to a crystal that really has none."], "caution": "Some of these results are doubtful; see the notes after them.", "values": {"formation_energy_eV_per_atom": -1.431, "energy_above_hull_meV_per_atom": 0, "cohesive_energy_eV_per_atom": 4.45, "band_gap_eV": 1.94, "gap_is_direct": false, "least_direct_gap_eV": 1.96, "density_g_per_cm3": 3.93, "volume_Å3_per_atom": 20.03, "magnetic_order": "antiferromagnetic", "kind_of_order_is_decided_in_this_method": true, "net_moment_μB_per_formula_unit": 0.0, "formation_energy_with_spin_orbit_eV_per_atom": -1.43, "band_gap_with_spin_orbit_eV": 1.89, "dimensions_of_bonding": 3, "is_polar": false, "nearest_neighbours_Å": {"Cr–S": 2.43, "Hf–S": 2.54, "Na–S": 2.82}, "neighbours": {"Na": "6 S (2 at 2.82, 2 at 2.86 and 2 at 2.87 Å) [NaS₆ octahedron, angles 75 to 104°]", "Cr": "6 S (2 at 2.43 and 4 at 2.44 Å) [CrS₆ octahedron]", "Hf": "6 S at 2.54 Å [HfS₆ octahedron, angles 86 to 94°]", "S1": "2 Cr at 2.44 Å, 1 Hf at 2.54 Å and 2 Na at 2.86 Å", "S2": "2 Cr at 2.43 and 2.44 Å, 1 Hf at 2.54 Å and 2 Na at 2.82 and 2.87 Å"}, "shortest_distances_of_other_pairs_Å": {"Na–Na": 3.51, "Cr–Cr": 3.55, "Cr–Hf": 3.55, "Na–Hf": 3.92, "Na–Cr": 3.94}, "lowest_mixture_of_other_formulas": [{"formula": "NaCrS2", "space_group": "R-3m", "share_of_atoms": 0.727, "formation_energy_eV_per_atom": -1.269, "structure_is_from": "the Materials Project"}, {"formula": "HfS2", "space_group": "P-3m1", "share_of_atoms": 0.273, "formation_energy_eV_per_atom": -1.804, "structure_is_from": "the Materials Project"}], "energy_above_that_mixture_meV_per_atom": -16}, "structure": {"cell": {"a": 6.15, "b": 10.67, "c": 7.012, "beta": 106.75}, "sites": [["Na", "4g", 0, 0.1644, 0], ["Cr", "4h", 0, 0.3338, 0.5], ["Hf", "2c", 0, 0, 0.5], ["S", "4i", 0.2775, 0, 0.2933], ["S", "8j", 0.2394, 0.1737, 0.7039]], "relaxed_in": "r²SCAN", "before_relaxation": {"source": "a guess, made by putting other elements into another crystal's structure, and relaxing or resizing it with learned potentials", "space_group": "C2/m", "cell": {"a": 6.134, "b": 10.672, "c": 7.112, "beta": 106.62}, "sites": [["Na", "4g", 0, 0.1641, 0], ["Cr", "4h", 0, 0.3328, 0.5], ["Hf", "2c", 0, 0, 0.5], ["S", "4i", 0.2774, 0, 0.2966], ["S", "8j", 0.2388, 0.173, 0.703]]}}, "notes_on_the_results": {"notes": ["Through its 6 S, Na shares edges with 3 Na, 4 Cr and 2 Hf, and corners with 4 Cr and 2 Hf. Through its 6 S, Cr shares edges with 4 Na, 3 Cr and 3 Hf, and corners with 4 Na. Through its 6 S, Hf shares edges with 4 Na and 6 Cr, and corners with 4 Na.", "The formation energy is relative to bcc Na, antiferromagnetic bcc Cr, hcp Hf and orthorhombic S₈.", "The relaxed crystal is itself among the listed phases, one built by analogy with a form of Na₂Cr₂TiS₆.", "Without a U, the gap in r²SCAN of a compound with moments on an open d shell can be several times too narrow."]}, "run_times": {"relaxation_and_ground_state": ["The learned potential PET-OMat, first guess at the structure, which DFT may not use (11 atoms): 9 s on 4 vCPUs (AMD EPYC).", "r²SCAN single point, 14 runs: from 7 s (11 atoms, 30 k-points, light settings) to 37 s (22 atoms, 20 k-points, spin-polarised, light settings) on 4 vCPUs (Intel Xeon), summing to 4.7 min.", "r²SCAN single point, 7 runs (spin-polarised): from 7 s (22 atoms, 18 k-points, light settings) to 18 s (11 atoms, 192 k-points) on 16 vCPUs, summing to 74 s.", "r²SCAN relaxation, 2 runs (spin-polarised): 7 s (11 atoms, 48 k-points, 6 steps) and 15 s (22 atoms, 30 k-points, 4 steps) on 16 vCPUs (AMD EPYC).", "r²SCAN single point with band energies, 3 runs (22 atoms, spin-polarised): from 7 s (18 k-points, bands at 8 k-points) to 40 s (96 k-points, bands at 81 k-points) on 16 vCPUs (AMD EPYC), summing to 77 s.", "r²SCAN+SOC single point with band energies (22 atoms, 18 k-points, bands at 8 k-points): 23 s on 16 vCPUs (Intel Xeon).", "Together these used 72 vCPU-minutes."]}}